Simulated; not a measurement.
{"formula": "CaAgSb", "space_group": "Pnma", "property": "point defect", "of": {"defect": "Fe on Ca's site"}, "method": {"name": "r²SCAN supercell at one k-point, searched from several starting structures in PBEsol, corrected for its size, and set against HSE06's band edges", "program": "VASP 6.6.1, with our DFT code for the band edges and the permittivity, and pydefect 0.10.1 for the correction", "known_error": "Twenty-nine levels of Ti to Cu, nearly all in tetrahedral semiconductors, were 0.2 eV from measured ones on average, but both in gaps of over 3.5 eV were 0.8 too high; formation energies were 0.5 eV off for Schottky and Frenkel pairs, nearly all in halides, and a like calculation of neutral oxygen vacancies was 0.8 eV off."}, "notes": ["Charges from +2 to −2 were calculated, in a supercell of 48 atoms whose images lie 11.5 Å apart. There, at one mean-value k-point, away from Γ, VASP relaxed 25 defect structures with PBEsol, and then, with r²SCAN, the best at each charge that the defect held. A relaxation stops, often at its first step in the second functional, once it is predicted to gain under 4 meV more in the first or 8 meV in the second, and that gain is counted. One that runs out of steps may have up to 50 meV left. The size correction (after Kumagai and Oba) uses a static permittivity of 19 to 21 by axis.", "Where Fe has a partly filled d or f shell, its levels are less sure, since r²SCAN misplaces such a shell.", "The remaining notes are on the crystal's structure and ground state.", "A real form can lie above another if it is made at high pressure or temperature. DFT can also misrank two forms, as r²SCAN puts rutile above anatase, and hcp Co above bcc."], "caution": "Some of these results are doubtful; see the notes after them.", "structure": {"cell": {"a": 7.713, "b": 4.586, "c": 8.47}, "sites": [["Ca", "4c", 0.0223, 0.25, 0.1932], ["Ag", "4c", 0.1382, 0.25, 0.5634], ["Sb", "4c", 0.2566, 0.25, 0.8847]], "relaxed_in": "r²SCAN", "starting_structure": "a measured one from the Crystallography Open Database"}, "values": {"host_band_gap_eV": 0.42, "stable_charges": [0, -1], "transition_levels": [{"charges": "0/-1", "above_valence_band_eV": 0.04, "below_conduction_band_eV": 0.38}], "formation_energy_with_fermi_level_at_valence_band_top_eV": {"+1": 2.21, "0": 1.49, "-1": 1.53, "-2": 2.42}, "formation_energy_with_fermi_level_in_mid_gap_eV": 1.32, "growth_for_these_energies": {"favours_the_defect": "most", "chemical_potentials_from_elements_at_0_K_eV": {"Fe": 0.0, "Ca": -2.4}, "in_equilibrium_with": ["elemental Ag", "elemental Fe", "elemental Sb"]}, "unpaired_electrons": {"0": 4, "-1": 3}}, "ground_state": {"method": "r²SCAN", "program": "our DFT code", "energy_above_hull_meV_per_atom": 7, "magnetic_order": "none"}, "notes_on_the_results": {"notes": ["Aligned by the mean electrostatic potential, HSE06's valence-band top lies 0.16 eV below r²SCAN's, and its conduction-band bottom 0.09 eV above r²SCAN's, whose gap is 0.16 eV with the supercell's settings. These values leave out spin–orbit coupling, which narrows the ground state's gap by 0.07 eV. Unless it is said below, a deep level stays put while those edges move, so its depth changes by that edge's shift.", "At a charge of 0, with four unpaired electrons and 91% of the atoms' spin on one Fe, it has 3 Sb at 2.69 to 2.76 Å and 2 Ag at 2.88 to 3.03 Å, where Ca had 5 Sb at 3.18 to 3.29 Å and 6 Ag at 3.26 to 3.67 Å, and lies 1.2 Å off the site. At a charge of −1, with three unpaired electrons and 97% of the atoms' spin on one Fe, it has 3 Sb at 2.67 to 2.78 Å, 2 Ag at 2.69 to 3.07 Å and 2 Ca at 3.10 to 3.23 Å, where Ca had 5 Sb at 3.18 to 3.29 Å and 6 Ag at 3.26 to 3.67 Å, and lies 1.6 Å off the site.", "With the Fermi level at the valence-band top, the formation energy is 4.77 eV at a charge of +2. By these runs that charge is never stable, and in a larger cell the defect may not keep it.", "At a charge of +1 and −2, where it isn't stable, the last carriers may be the band's own, which only so small a cell holds near the defect. An electron that might trap itself beside it wasn't sought. Places off the site weren't searched at a charge of 0, and so small an ion may lie lower at one. Only the nearest neighbours are listed, so longer bonds may be left out.", "The remaining notes are on the crystal's structure and ground state.", "The crystal lies 7 meV per atom above another structure of this formula, one built by analogy with a form of CaAgAs, in space group P-62m.", "In r²SCAN, a gap as narrow as this crystal's is often half the real one, or less."]}, "run_times": {"this_property": ["Our DFT code, r²SCAN single point (12 atoms, 45 k-points): 9 s on 4 vCPUs (AMD EPYC).", "Our DFT code, HSE06 single point with band energies, 4 runs (12 atoms, 54 k-points): from 2.4 min (bands at 4 k-points) to 4.7 min (bands at 13 k-points) on 16 vCPUs (AMD EPYC), summing to 13 min.", "Our DFT code, r²SCAN single point with band energies (12 atoms, 72 k-points, bands at 4 k-points): 13 s on 4 vCPUs (AMD EPYC).", "Our DFT code, r²SCAN DFPT Γ-point phonons, permittivity and Born charges with their ground state (12 atoms, 144 k-points, further k-points of its own for the field's response): 4.0 min on 16 vCPUs (AMD EPYC).", "pydefect, finite-size charge corrections, 26 runs: 2 to 3 s each on 4 vCPUs, summing to 56 s.", "Its runs, timed or not, include those on the perfect crystal, and any on an element, but not those behind its hull of competing phases."]}}